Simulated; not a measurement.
{"property": "adsorption energy", "adsorbate": "EtSH", "adsorbate_name": "ethanethiol", "adsorbate_formula": "C2H6S", "surface": "bare monoclinic HfO₂(-111)", "series": ["Adsorption of H2S and the thiols, RSH, on bare monoclinic HfO₂(-111), changing the group R", "Adsorption of ethyl compounds, EtX, on bare monoclinic HfO₂(-111), changing the head group X", "Adsorption of EtSH on bare oxides, changing the oxide", "Adsorption of EtSH on bare HfO₂, changing its form and face", "Adsorption of EtSH on monoclinic HfO₂(-111), changing how the surface is ended"], "definition": "The energy of the slab with one adsorbate, less those of the relaxed clean slab and the free adsorbate, so that a negative one means binding. It has no zero-point, thermal or spin–orbit term.", "method": "Plane-wave PAW DFT, with a dipole correction and Gaussian smearing of 0.01 eV, extrapolated to none. r²SCAN+rVV10 relaxed the slabs at a cutoff of 570 eV with the Γ point. rev-vdW-DF2, RPBE-D3, HSE06-D3 and ωB97M-V are self-consistent single points on those structures, at 510 eV (570 for ωB97M-V). D3 is the dftd3 library's, with zero damping for RPBE and Becke–Johnson damping for HSE06. The free adsorbate is in a box, at Γ, relaxed from a conformer that the learned potential OrbMol chose. The DFT code's cutoffs are the middle of a smooth edge, and its single points have its search for lower electronic states. The slab's runs have no spin, and that with the adsorbate was tested for a magnetic state.", "slab": "The slab was cut from the bulk crystal, with 3 trilayers, of which the lowest is held. Its back is bare and relaxed. Its cell has 72 O and 36 Hf, and one adsorbate on one side, which is 0.76 per nm².", "search": "The learned potential PET-MAD with D3 proposed poses from 80 starts and 48 further moves, and a second search proposed other sites for a product. DFT took a few steps in 11 trials, and went on to relax 8. The search was for the whole molecule, and didn't look for its reactions, whose products may lie much lower. Starts were put in contact, so a barrier may lie between the gas and a structure here.", "known_errors": "Against 25 measured energies of small molecules on bare MgO, TiO₂ and ZnO, r²SCAN+rVV10 passed our check. It missed them by 0.12 eV on average (20% of their mean), always binding too strongly, and changes between like cases by 0.08 eV (23%). The other methods' errors in the energies were 9% in rev-vdW-DF2, 17% in RPBE-D3, 24% in HSE06-D3 and 19% in ωB97M-V. None of those adsorbates had S, so this case counts as unchecked. In 76 adsorptions of molecules on silicon and, less often, its oxide and nitride, mostly weak ones, the mean differences from our values corrected to CCSD(T) were 8% (0.05 eV) for r²SCAN+rVV10, 10% for rev-vdW-DF2, 12% for ωB97M-V, 15% for RPBE-D3 and 17% for HSE06-D3. In 70 random cases, two searches that were at least as thorough as this one differed by over 0.05 eV in five (by up to 1.2 eV, or about 50%), and in a sixth only one of them found a minimum with the molecule whole. So a lower structure is missed in a few per cent or more. In 25 cases, 1.3 to 2 times the area moved the energy by 0.02 eV on average (1%), and 0.19 at most. In 27 cases on nine crystalline faces, a slab half as thick again moved it by 0.01 eV on average (1%) and 0.08 at most, but on rutile TiO₂(110) the thickness moved it by up to 0.3 eV (12%).", "adsorption_energy_eV": {"r²SCAN+rVV10": -1.18, "rev-vdW-DF2": -1.03, "RPBE-D3": -1.0, "HSE06-D3": -1.25, "ωB97M-V": -1.15}, "agreement": "The 5 functionals agree on the sign. They span 0.25 eV, or 21% of r²SCAN+rVV10's value.", "lower_product_from_another_start": {"about": "So in r²SCAN+rVV10 the whole adsorbate is at best metastable. The barrier to this wasn't calculated and may be high, and other products may lie lower.", "binding": "It is split into C2H5S (bonded to the surface's Hf) and H (bonded to the surface's O). Within the adsorbate 1 S–H bond opened.", "energy_from_the_same_zero_eV": {"r²SCAN+rVV10": -1.69, "rev-vdW-DF2": -1.41, "RPBE-D3": -1.26, "HSE06-D3": -1.82, "ωB97M-V": -1.75}}, "log10_of_the_desorption_rate_per_s": {"about": "Only an estimate, which takes the binding energy for the barrier. Its prefactor of 1e16 per second is assumed, and could be off by two or three powers of ten. Each 0.1 eV of error in the energy is about another, and r²SCAN+rVV10 mostly binds too strongly, so the true rate is probably higher, and may lie outside the range. A reaction may come first.", "150 °C": {"r²SCAN+rVV10": 2, "range_over_the_functionals": [1, 4]}, "300 °C": {"r²SCAN+rVV10": 6, "range_over_the_functionals": [5, 7]}}, "in_r²SCAN+rVV10": {"geometry": {"about": "A bond here is a distance within 0.4 Å of the sum of two covalent radii, or 0.3 Å with H.", "binding": "Its S is bonded to 1 Hf of the surface. It donates 1 hydrogen bond.", "bonds_to_the_surface": {"adsorbate S (which had bonds to 1 C and 1 H) to surface Hf (which had bonds to 6 O)": {"ang": [2.78], "bond_index_ICOBI": [0.39]}}, "hydrogen_bonds_ang": [{"adsorbate S–H···O": 1.84}], "height_of_its_lowest_S_over_the_outermost_O_ang": 1.56, "its_most_changed_bonds_free_and_adsorbed_ang": {"S–H": [[1.343, 1.378]]}, "angles_free_and_adsorbed_deg": {"at its bonded S": [[96.6], [96.1]]}, "largest_move_in_the_slab_but_for_H_ang": {"O": 0.17}, "shortest_distance_to_its_periodic_images_ang": 8.04}, "parts_of_the_energy_eV": {"straining_the_slab": 0.2, "straining_the_adsorbate": 0.06, "joining_the_two_in_those_shapes": -1.44}, "rVV10's_term_within_the_whole_eV": -0.35, "bader_charges_e": {"net_on_the_adsorbate's_atoms": 0.04, "at_its_closest_bonds_before_and_after": {"adsorbate S (which had bonds to 1 C and 1 H)": [0.0, -0.19], "surface Hf (which had bonds to 6 O)": [2.69, 2.69]}}, "dipole_of_the_free_adsorbate_debye": 1.72, "shift_of_the_vacuum_level_on_adsorption_eV": -0.34, "structure": {"about": "In Å, from the slab's nearest atom, with z along the outward normal.", "cell_ang": [[11.87, 0.0, 0.0], [-4.945, 11.033, 0.0], [0.0, 0.0, 30.0]], "adsorbate": ["C 0.00 -4.71 2.43", "C 0.22 -3.29 1.96", "S -1.34 -2.44 1.56", "H 0.95 -5.16 2.72", "H -0.66 -4.73 3.30", "H -0.43 -5.34 1.65", "H 0.72 -2.69 2.72", "H 0.87 -3.26 1.07", "H -0.76 -1.30 1.06"], "nearest_atoms_of_the_slab": ["O 0.00 0.00 0.00", "O -0.62 -7.28 0.00", "O -2.71 -0.86 -0.55", "O -0.84 -4.73 -0.93", "O -0.07 -2.41 -1.31", "Hf 1.06 -4.20 -1.47", "Hf -2.08 -2.99 -1.07", "O 2.92 -4.61 -0.56", "Hf -1.49 0.96 -0.93", "Hf 1.13 -0.76 -1.47", "Hf -2.14 -6.41 -0.91", "O -3.29 -4.57 -0.45", "O 2.97 -0.85 -0.45", "O 2.30 -2.64 -2.16", "Hf 4.14 -2.74 -0.91", "O -0.52 0.25 -2.51"]}}, "orbital_levels_from_the_vacuum_eV": {"about": "A thin slab's edges differ from a thick crystal's, and may be those of either face. An empty level within 1.2 eV of the vacuum is left out.", "r²SCAN+rVV10": {"clean_slab_over_the_whole_zone": {"highest_filled": -6.84, "lowest_empty": -2.36}, "free_adsorbate": {"highest_filled": -5.78}, "clean_slab_on_the_mesh": {"highest_filled": -6.86, "lowest_empty": -2.3}, "with_the_adsorbate_on_the_mesh": {"highest_filled": -6.52, "lowest_empty": -1.98, "shares_of_those_on_the_adsorbate": [0.0, 0.01]}}, "HSE06": {"clean_slab_over_the_whole_zone": {"highest_filled": -7.52, "lowest_empty": -1.91}, "free_adsorbate": {"highest_filled": -6.4}, "with_the_adsorbate_on_the_mesh": {"highest_filled": -7.21, "lowest_empty": -1.55, "shares_of_those_on_the_adsorbate": [0.0, 0.07]}}}, "runs_below": "They are those on the slab with its adsorbate, and any that ran out of memory. The references' had like inputs, and are left out with their warnings. The first steps were stopped after six on purpose, which the DFT code can call a failure.", "run_times": ["search for poses with the learned potential PET-MAD-S 1.6.0 and D3 (117 atoms): 1,526 s on 16 vCPUs (AMD EPYC).", "r²SCAN+rVV10 first steps from several poses in the DFT code, 4 runs (117 atoms): 186 to 718 s each on 8 vCPUs (AMD EPYC).", "r²SCAN+rVV10 relaxation, 8 runs (117 atoms): 73 to 440 s each on 8 vCPUs (AMD EPYC).", "relaxations with a learned potential, and not DFT (117 atoms): 22 s on one shared H100.", "run in the DFT code that needed more memory, 3 runs: 266 to 370 s each on 8 vCPUs (AMD EPYC).", "r²SCAN+rVV10 single point, 3 runs (117 atoms): 209 to 280 s each on 16 vCPUs (AMD EPYC).", "rev-vdW-DF2 and RPBE single points, 2 runs (117 atoms): 102 to 104 s each on 8 vCPUs (AMD EPYC).", "HSE06 single point, 2 runs (117 atoms): 17 to 25 s each on one H200.", "ωB97M-V single point, 2 runs (117 atoms): 35 to 42 s each on one H200."]}